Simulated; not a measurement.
{"formula": "SrB2S4", "space_group": "R-3", "property": "band gap under pressure", "method": {"name": "r²SCAN, from cells of slightly less and more volume with the shape and atoms relaxed, at 0 K", "program": "dft", "known_error": "In our tests of r²SCAN on nine mostly stiff crystals without moments, the gap's dE/d ln V was on average 1.0 eV from the measured one and its dE/dP 7 meV per GPa, though a soft crystal's error per GPa can be many times that."}, "notes": ["The remaining notes are on the crystal's structure and ground state.", "A real form can lie above another if it is made at high pressure or temperature. DFT can also misrank two forms, as r²SCAN puts rutile above anatase, and hcp Co above bcc.", "The gap in r²SCAN is typically 20 to 30% too narrow, by our tests."], "caution": "Some of these results are doubtful; see the notes after them.", "structure": {"cell": {"a": 8.687, "c": 21.778}, "sites": [["Sr", "3a", 0, 0, 0], ["Sr", "6c", 0, 0, 0.1937], ["B", "18f", 0.0333, 0.2159, 0.5816], ["S", "18f", 0.0353, 0.2305, 0.4146], ["S", "18f", 0.0437, 0.28, 0.9072]], "relaxed_in": "r²SCAN", "starting_structure": "a measured one from the Crystallography Open Database"}, "values": {"gap_slope_with_pressure_meV_per_GPa": null, "gap_slope_with_log_volume_eV": null, "least_direct_gap_slope_with_log_volume_eV": 2.38, "hydrostatic_bulk_modulus_GPa": 24.1}, "ground_state": {"method": "r²SCAN", "program": "dft", "energy_above_hull_meV_per_atom": 13, "band_gap_eV": 3.32, "magnetic_order": "none"}, "notes_on_the_results": {"notes": ["With 2% less and more volume (steps of 0.02 in ln V), and the shape and atoms relaxed, the pressure changes by +0.50 and −0.46 GPa, which is a bulk modulus of 24.1 GPa. Each 1% of volume changes a by 0.14% and c by 0.72%.", "The r²SCAN gap changes by −51 meV when squeezed and by +37 meV when stretched. Those make no single slope. The squeezed side alone gives a dE/d ln V of 2.55 eV and the stretched side 1.84, and neither counts as a result.", "The least direct gap changes by −51 meV when squeezed and by +44 meV when stretched, so its dE/d ln V is 2.38 eV and its dE/dP is −98.9 meV per GPa.", "The remaining notes are on the crystal's structure and ground state.", "The crystal lies 13 meV per atom above another structure of this formula, a measured one (COD 4027828) in space group P2_1/c."]}, "run_times": {"this_property": ["r²SCAN relaxation in a fixed cell, 5 runs (21 atoms, 98 k-points): from 11 s (2 steps) to 20 s (5 steps) on 16 vCPUs (AMD EPYC), summing to 80 s.", "r²SCAN single point with band energies, 3 runs (21 atoms, bands at 31 k-points): from 8 s (3×3×3 k-mesh) to 9 s (25 k-points) on 16 vCPUs (AMD EPYC), summing to 26 s.", "Together these used 28 vCPU-minutes."]}}